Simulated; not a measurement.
{"fragment": "SiH2Cl2", "formula": "SiH2Cl2", "covered_by": "Me-amd*, 4 in the cell, or 2.7 a nm²", "abbreviations": {"Me-amd": "N,N'-dimethylacetamidinate, C4H9N2"}, "face": "CoSi₂(111)", "about": "Part of a network of reactions for the thermal atomic layer deposition of CoSi2 on itself. The slab was cut from the crystal at rev-vdW-DF2's lattice (a = 5.349 Å), and is 10.7 Å thick, with its lowest 50% of atoms held and Si outermost. In rev-vdW-DF2 it had the lowest surface energy of 18 endings of 9 low-index faces that aren't polar, each in its smallest cell, at chemical potentials midway between those of the film's equilibria with its two neighbouring solids. In rev-vdW-DF2's tests of this slab with Cl, CO and an adatom, a finer k-mesh than the energies' moved an energy of adsorption by up to 0.02 eV (1.6%), a wider cell (where the site was the same) by 0.01 eV (1.2%), and more held layers by 0.09 eV (7.5%), where the percentages are of those energies' mean size.", "method": "Plane-wave PAW DFT in our DFT code. rev-vdW-DF2 made the structures and vibrations, from starts that learned potentials proposed, and r²SCAN+rVV10, optB88-vdW and RPBE are single points on those structures. optB88-vdW is close kin to rev-vdW-DF2, so their agreement shows little. RPBE has no dispersion, so it binds large fragments too weakly, to the slab and to each other. A star marks what is adsorbed. Energies are electronic, with no zero-point energy unless they say so. PET-MAD ran with D3 dispersion. The slab is Co48Si96, with its lowest 72 atoms held, in a cell of 1.49 nm² by 30 Å, with a dipole correction. Its k-mesh is 2×2 shifted for structures and 3×3 shifted for energies, which are extrapolated from a Gaussian smearing of 0.2 eV. Each energy had a search for lower electronic states. rev-vdW-DF2's also tested for a magnet, and the other methods have spin only where it found one. In a bond or a structure the slab's atoms are marked (s) and the layer's (l), and z is from the slab's highest atom under the layer alone. Atoms count as bonded within 1.22 times the sum of their covalent radii plus 0.1 Å, and hollows of different stacking aren't told apart. Wavenumbers are with the slab held still, so by the reduced mass the stretch of a bond to one of its atoms is too low, by up to about half where that atom is much the lighter. The layer is held still too, so the stretch of a heavy atom's bond to one of its light atoms can be several times too low. The layer's copies are spectators, and whatever the equation names is added to them. Every structure has that same count, which stay whole on the slab but are arranged anew, and its energy is taken against the layer alone, as its own search arranged it, which needn't be the lowest way. What is added can squeeze the spectators into the rest of a small cell, which can cost more than on a wide face at this coverage. Only a metal atom that is added, bare or in a complex, may bond to spectators, and not if one of its ligands is their like. Any other bond to one counts as another species, and so as another step. Whether such a layer would form, or last at a process's temperature, isn't tested here.", "the_layer_alone_in_rev-vdW-DF2": {"copies_by_their_bonds": {"N to 1 Co; N to 1 Si": 3, "N to 1 Co and 1 Si; N to 1 Si": 1}}, "known_errors": ["Against 9 binding energies of H, O and small molecules on Ru, Rh and Ir, derived from measurements, the mean absolute error was 0.33 eV (29% of the mean size) in rev-vdW-DF2, 0.49 (43%) in r²SCAN+rVV10, 0.33 (29%) in optB88-vdW and 0.29 (25%) in RPBE. In rev-vdW-DF2, all of them were too strong. RPBE's error is mostly that of NH₃ and two alkanes, which it binds too weakly or not at all. In rev-vdW-DF2, 7 differences between them of over 0.2 eV (0.61 on average) were 25% off, and 100% had the right sign. So rev-vdW-DF2 missed our pass mark (0.2 eV and 25%, with differences under 50% off and 85% right in sign). Trends between faces are barely tested. No measured case had a halogen, a precursor or a large ligand, or was on Mo or a compound.", "That check is of clean faces. Among spectators only two values were checked, water's binding among O on Ru and CO's barrier to burning among O on Rh (with 0.44 of a layer, against the measured 0.5), and the mean absolute error was 0.18 eV (20% of the mean size) in rev-vdW-DF2, 0.33 (37%) in r²SCAN+rVV10, 0.18 (21%) in optB88-vdW and 0.27 (30%) in RPBE. These are too few for a pass.", "A lower arrangement may exist. A fragment that is no step's reactant has seldom had such a start.", "Of 161 random states and tops on covered faces, a search twice as long from another seed found one lower by over 0.1 eV for 29 (18%), by 1.12 eV at most, and only a higher one for 25. It found one for 1 of the 2 that had none.", "In 14 random cases with no spin in the narrower cells, VASP's r²SCAN+rVV10 gave the saddles' heights over their two ends within 0.008 eV of this program's on average (1.0% of their mean size), and 0.04 eV at worst."], "search": "The learned potential PET-MAD relaxed 56 starts, and then 32 changes to the lowest. The starts brought the free molecule down onto the layer or into a hole in it, or took its poses from the clean face, so a lower form may lie behind a barrier. Another learned potential relaxed the lowest again. DFT relaxed 4 of the proposed structures.", "reaction": "SiH2Cl2(g) → SiH2Cl2*", "its_energy_eV": {"covered": {"rev-vdW-DF2": -0.76, "r²SCAN+rVV10": -0.61, "optB88-vdW": -1.02, "RPBE": 0.37, "range": "1.39 eV, 201% of their mean size (0.41 eV without RPBE)", "signs": "differ, but only by RPBE's"}, "clean": {"rev-vdW-DF2": -0.35, "r²SCAN+rVV10": -0.36, "optB88-vdW": -0.44, "RPBE": 0.18}}, "rise_from_the_clean_face_eV": {"rev-vdW-DF2": -0.41, "r²SCAN+rVV10": -0.25, "optB88-vdW": -0.58, "RPBE": 0.19, "range": "0.77 eV, 215% of their mean size (0.33 eV without RPBE)", "signs": "differ, but only by RPBE's"}, "in_rev-vdW-DF2": {"bonded": "no bond to the slab", "bonded_on_the_clean_face": "no bond to the slab", "bonds_to_the_slab_Å": "none, and the nearest contact is 2.99 Å", "own_bonds_Å": {"Cl1–Si2": 2.11, "Si2–H3": 1.48, "Si2–H4": 1.48, "Si2–Cl5": 2.08}, "bader_charge_e": -0.12, "bader_charges_e": {"Cl1": -0.77, "Si2": 2.67, "H3": -0.64, "H4": -0.63, "Cl5": -0.76}, "work_function_eV": {"the_layer_alone": 2.35, "with_it": 2.89}, "wavenumbers_cm-1": "38 46 57 62 87 153 178 436 493 568 638 741 810 2205 2255", "to_the_nearest_spectators_Å": ["Cl5–H(l) 2.63", "Cl5–H(l) 2.82", "Cl1–H(l) 2.83"], "structure_Å": "Cl1 0.00 0.00 4.72; Si2 -0.42 1.22 3.04; H3 -1.83 0.99 2.69; H4 0.64 0.93 2.05; Cl5 -0.26 3.16 3.77; H(l) -2.02 4.99 3.10; H(l) 1.69 5.09 3.16; H(l) -1.77 -1.55 3.15"}, "notes": ["Some of the clean face's values are from a cell of another width."], "run_times": ["a search for a fragment's layers with the learned potential PET-MAD (249 atoms): 7,604 s on 16 vCPUs (AMD EPYC).", "anneals by molecular dynamics, and relaxations with a learned potential, and not DFT (204 atoms): 134 s on one shared H100.", "relaxations with a learned potential, and not DFT, 2 runs (204 to 209 atoms): 2 to 3 s each on one shared H100.", "rev-vdW-DF2 relaxation of a slab in our DFT code, 8 runs (204 to 209 atoms): 227 to 1,349 s each on 16 vCPUs (AMD EPYC, Intel Xeon).", "rev-vdW-DF2 single point on a slab in our DFT code, with a search for lower electronic states, 2 runs (204 to 209 atoms): 492 to 805 s each on 32 vCPUs (Intel Xeon).", "a search for a fragment's poses with the learned potential PET-MAD (149 atoms): 615 s on 16 vCPUs (AMD EPYC).", "a search for a fragment's poses among spectators with the learned potential PET-MAD (209 atoms): 1,028 s on 16 vCPUs (Intel Xeon).", "r²SCAN+rVV10 single point on a slab in our DFT code, with a search for lower electronic states, 2 runs (204 to 209 atoms): 273 to 687 s each on 32 vCPUs (Intel Xeon).", "optB88-vdW single point on a slab in our DFT code, with a search for lower electronic states, 2 runs (204 to 209 atoms): 76 to 142 s each on 32 vCPUs (AMD EPYC, Intel Xeon).", "RPBE single point on a slab in our DFT code, with a search for lower electronic states, 2 runs (204 to 209 atoms): 127 to 142 s each on 32 vCPUs (Intel Xeon).", "rev-vdW-DF2 single point on a slab in our DFT code, with a search for lower electronic states (204 atoms): 116 s on 16 vCPUs (Intel Xeon).", "rev-vdW-DF2 force constants of an adsorbate by finite differences in our DFT code (209 atoms): 966 s on 16 vCPUs (AMD EPYC)."]}